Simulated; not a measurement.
{"formula": "Li5SiP3", "space_group": "Cc", "property": "relaxed structure and formation energy", "method": {"name": "r²SCAN", "program": "dft", "known_error": "On compounds other than oxides and halides in our tests, it missed measured formation enthalpies by 0.06 eV per atom and volumes by 1.6% on average. Its competing phases and elements may have used any of our builds. Put on one zero, their energies agreed within 0.13 meV per atom in nine of ten, but about one magnetic run in fifty ended in another state."}, "notes": ["A learned potential took the relaxation's first steps, and DFT finished it. No distortion of lower symmetry was looked for, except any that an order of spins or orbitals brings, so the crystal may be unstable against one.", "The hull is built from a list of measured and predicted phases of these elements, in the same method. Most of those were relaxed by a learned potential and then loosely by DFT, which in a few left the potential's cell as it was.", "A label such as Li1 counts that element's sites, in the structure's order.", "The formation energy is relative to bcc Li, diamond Si and black P (measured enthalpies usually start from red P or else from white P, which lies higher).", "The relaxed crystal is itself among the listed phases, one from the Materials Project.", "The gap in r²SCAN is typically 20 to 30% too narrow, by our tests."], "caution": "Some of these results are doubtful; see the notes after them.", "values": {"formation_energy_eV_per_atom": -0.692, "energy_above_hull_meV_per_atom": 33, "cohesive_energy_eV_per_atom": 3.22, "band_gap_eV": 1.57, "gap_is_direct": false, "least_direct_gap_eV": 1.59, "density_g_per_cm3": 1.68, "volume_Å3_per_atom": 17.12, "magnetic_order": "none", "dimensions_of_bonding": 3, "is_polar": true, "nearest_neighbours_Å": {"Si–P": 2.16, "Li–P": 2.51}, "neighbours": {"Li1": "4 P at 2.51 to 2.60 Å [LiP₄ tetrahedron, angles 93 to 120°]", "Li2 and Li5": "4 P at 2.53 to 2.73 Å [LiP₄ tetrahedron, angles 106 to 121°]", "Li3 and Li4": "4 P at 2.52 to 2.60 Å and 1 Si at 2.75 to 2.76 Å [LiP₄ tetrahedron, angles 93 to 116°]", "Si": "3 P (1 at 2.16 and 2 at 2.17 Å) and 3 Li (1 at 2.75, 1 at 2.76 and 1 at 2.81 Å) [SiP₃ trigonal plane]", "P1 and P2": "1 Si at 2.17 Å and 7 Li at 2.52 to 2.73 Å [PSiLi₇ cube]", "P3": "1 Si at 2.16 Å and 6 Li at 2.51 to 2.56 Å"}, "shortest_distances_of_other_pairs_Å": {"Li–Li": 2.85}, "lowest_mixture_of_other_formulas": [{"formula": "Li2SiP2", "space_group": "I4_1/acd", "share_of_atoms": 0.556, "formation_energy_eV_per_atom": -0.627, "structure_is_from": "OQMD"}, {"formula": "Li3P", "space_group": "P6_3/mmc", "share_of_atoms": 0.444, "formation_energy_eV_per_atom": -0.799, "structure_is_from": "the Materials Project"}], "energy_above_that_mixture_meV_per_atom": 11}, "structure": {"cell": {"a": 12.791, "b": 5.922, "c": 8.636, "beta": 109.54}, "sites": [["Li", "4a", 0, 0.2115, 0], ["Li", "4a", 0.154, 0.2377, 0.355], ["Li", "4a", 0.1757, 0.2658, 0.8642], ["Li", "4a", 0.3238, 0.2359, 0.194], ["Li", "4a", 0.3392, 0.2605, 0.6928], ["Si", "4a", 0.4989, 0.1714, 0.0795], ["P", "4a", 0.156, 0.4893, 0.6019], ["P", "4a", 0.3424, 0.0095, 0.9482], ["P", "4a", 0.4985, 0.4593, 0.2326]], "relaxed_in": "r²SCAN", "before_relaxation": {"source": "a calculated one from the Materials Project", "space_group": "Cc", "cell": {"a": 12.767, "b": 5.906, "c": 8.603, "beta": 109.48}, "sites": [["Li", "4a", 0, 0.215, 0], ["Li", "4a", 0.1538, 0.2394, 0.3516], ["Li", "4a", 0.1755, 0.2656, 0.8631], ["Li", "4a", 0.3239, 0.2391, 0.1939], ["Li", "4a", 0.3384, 0.2585, 0.6898], ["Si", "4a", 0.4989, 0.1736, 0.0783], ["P", "4a", 0.156, 0.4876, 0.6], ["P", "4a", 0.3424, 0.0111, 0.9471], ["P", "4a", 0.4985, 0.461, 0.2324]]}}, "notes_on_the_results": {"notes": ["Through its 4 P, Li1 shares edges with 4 Li and 1 Si, and corners with 14 Li (Li–P–Li 97 to 172°) and 2 Si. Through their 4 P, Li2 and Li5 each share edges with 5 Li, and corners with 13 Li (Li–P–Li 97 to 178°) and 4 Si. Through their 4 P, Li3 and Li4 each share edges with 5 Li and 1 Si, and corners with 13 Li (Li–P–Li 98 to 172°) and 2 Si. Through its 3 P, Si shares edges with 3 Li, and corners with 14 Li.", "The crystal lies 33 meV per atom above another structure of this formula, one from OQMD in space group P2_1/c. That structure has a formation energy of −0.725 eV per atom and 15.3 Å³ per atom, and is listed with 36 atoms in its primitive cell. On its own mesh of k-points, that structure's gap is 1.7 eV in r²SCAN.", "No moments survive from a start with parallel spins.", "The band gap is indirect, from a point near k = (0.92, 0.4, 0.02) to a point near k = (0.68, 0.34, 0.09). At their nearest, the two edges' k-points lie 0.13 Å⁻¹ apart. The least direct gap lies at a point near k = (0.93, 0.38, 0.01). Here k is in the reciprocal axes of the conventional cell."]}, "run_times": {"relaxation_and_ground_state": ["The learned potential PET-MAD, first guess at the structure, which DFT may not use (18 atoms): 16 s on 4 vCPUs (AMD EPYC).", "r²SCAN single point, 2 runs (18 atoms): 9 s (36 k-points, spin-polarised) and 15 s (147 k-points) on 4 vCPUs (AMD EPYC 9R45).", "r²SCAN relaxation (18 atoms, 36 k-points, 5 steps): 28 s on 4 vCPUs (Intel Xeon Platinum 8124M).", "r²SCAN single point with band energies, 3 runs (18 atoms, 30 k-points): from 10 s (bands at 30 k-points) to 47 s (bands at 31 k-points) on 4 vCPUs, summing to 78 s.", "Together these used 9.7 vCPU-minutes."]}}